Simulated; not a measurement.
{"series": "S in place of Al at the grain boundaries of Al3Sc (L12)", "what_changes": "the boundary", "about": "These values are gathered from the members' own records, and the series may have further members that aren't given here. A pair of members is compared in the methods that have both. The methods disagree on it if two put it in opposite orders, each by more than any stated margin, and it's otherwise too close to tell if one is within that margin. Signs are counted likewise. A percentage is null where the mean size is within the margin. Agreement between methods doesn't show that they're right.", "quantities": [{"quantity": "segregation energy, in eV: the guest's lowest form at the boundary less its lowest in the bulk, so negative where it's bound", "methods_and_checks": ["r²SCAN relaxations, from a learned potential's search, with the other methods as single points on those structures, scaled to their own lattices. They're at 0 K, with one guest in a small periodic cell. A guest is kept to its named sort of site, in the bulk too, though it may prefer another. In our tests on 6 cases in conducting compounds, twice the area moved the lowest segregation energy by 0.03 eV on average (3% of the mean size, and at most 0.05 eV), and the change in the work of separation by 0.02 eV on average (2% of the mean size, and at most 0.03 eV). Harder searches on other potentials found a form over 0.05 eV lower, in the bulk or at the boundary, in 1 of 20 random cases, and on the faces in 1 of 20. The wider cells were of NiAl, RuAl and TiN, the searches were in those, ZrN and TaN, and neither had a silicide or an antisite. Too few measurements could be compared to pass or fail our segregation energies in conducting compounds. Against the only one, a loosely measured free energy in NiAl, r²SCAN bound the guest too strongly, by 438% of the measured size."], "members": [{"member": "Σ11 (113)[1-10] symmetric tilt boundary", "r²SCAN": -1.01, "PBEsol": -0.85, "RPBE": -0.86}, {"member": "Σ5 (210)[001] symmetric tilt boundary", "r²SCAN": -1.39, "PBEsol": -1.22, "RPBE": -1.21}, {"member": "Σ3 (112)[1-10] symmetric tilt boundary", "r²SCAN": -1.53, "PBEsol": -1.39, "RPBE": -1.26}, {"member": "Σ5 (310)[001] symmetric tilt boundary", "r²SCAN": -1.93, "PBEsol": -1.78, "RPBE": -1.7}], "agreement": {"margin": 0.05, "all methods": {"on_each_member's_sign": {"agree": 4, "disagree": 0}, "on_each_pair's_order": {"agree": 5, "disagree": 0, "too_close_to_tell": 1}}, "PBEsol against r²SCAN": {"on_each_member's_sign": {"agree": 4, "disagree": 0}, "on_each_pair's_order": {"agree": 6, "disagree": 0}, "mean_difference": 0.155, "mean_absolute_difference_as_percent_of_the_mean_size": 10.6, "mean_absolute_difference_in_changes_between_members_as_percent_of_their_mean_size": 3.4}, "RPBE against r²SCAN": {"on_each_member's_sign": {"agree": 4, "disagree": 0}, "on_each_pair's_order": {"agree": 5, "disagree": 0, "too_close_to_tell": 1}, "mean_difference": 0.207, "mean_absolute_difference_as_percent_of_the_mean_size": 14.2, "mean_absolute_difference_in_changes_between_members_as_percent_of_their_mean_size": 14.1}}}, {"quantity": "change in the ideal work of separation, in eV for each guest, when the boundary is parted into two free faces, with the guest in its lowest form on or just under either face", "methods_and_checks": ["r²SCAN relaxations, from a learned potential's search, with the other methods as single points on those structures, scaled to their own lattices. They're at 0 K, with one guest in a small periodic cell. A guest is kept to its named sort of site, in the bulk too, though it may prefer another. In our tests on 6 cases in conducting compounds, twice the area moved the lowest segregation energy by 0.03 eV on average (3% of the mean size, and at most 0.05 eV), and the change in the work of separation by 0.02 eV on average (2% of the mean size, and at most 0.03 eV). Harder searches on other potentials found a form over 0.05 eV lower, in the bulk or at the boundary, in 1 of 20 random cases, and on the faces in 1 of 20. The wider cells were of NiAl, RuAl and TiN, the searches were in those, ZrN and TaN, and neither had a silicide or an antisite. Too few measurements could be compared to pass or fail our changes to cohesion in conducting compounds. r²SCAN had the right sign for 0 of 2 guests that mechanical tests find to strengthen NiAl's boundaries, or for 2 of 2 with the guest left where the cut finds it. No other compound was checked."], "members": [{"member": "Σ11 (113)[1-10] symmetric tilt boundary", "r²SCAN": -1.64, "PBEsol": -1.36, "RPBE": -1.59}, {"member": "Σ5 (210)[001] symmetric tilt boundary", "r²SCAN": -1.83, "PBEsol": -1.54, "RPBE": -1.78}, {"member": "Σ3 (112)[1-10] symmetric tilt boundary", "note": "In r²SCAN, on the faces, the cell without the guest is magnetic, which may be an artefact. ", "r²SCAN": -1.88, "PBEsol": -1.55, "RPBE": -1.8}, {"member": "Σ5 (310)[001] symmetric tilt boundary", "r²SCAN": -1.36, "PBEsol": -0.96, "RPBE": -1.34}], "agreement": {"margin": 0.05, "all methods": {"on_each_member's_sign": {"agree": 4, "disagree": 0}, "on_each_pair's_order": {"agree": 5, "disagree": 0, "too_close_to_tell": 1}}, "PBEsol against r²SCAN": {"on_each_member's_sign": {"agree": 4, "disagree": 0}, "on_each_pair's_order": {"agree": 5, "disagree": 0, "too_close_to_tell": 1}, "mean_difference": 0.325, "mean_absolute_difference_as_percent_of_the_mean_size": 19.4, "mean_absolute_difference_in_changes_between_members_as_percent_of_their_mean_size": 22.9}, "RPBE against r²SCAN": {"on_each_member's_sign": {"agree": 4, "disagree": 0}, "on_each_pair's_order": {"agree": 5, "disagree": 0, "too_close_to_tell": 1}, "mean_difference": 0.05, "mean_absolute_difference_as_percent_of_the_mean_size": 3.0, "mean_absolute_difference_in_changes_between_members_as_percent_of_their_mean_size": 10.3}}}]}